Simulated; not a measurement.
{"formula": "YAg", "space_group": "Pm-3m", "property": "electron–phonon coupling and superconductivity", "method": {"name": "Harmonic phonons and their coupling to the electrons by linear response in r²SCAN, without spin–orbit coupling, and then the isotropic Eliashberg equations, with an assumed μ* of 0.13, the conventional value (arXiv:cond-mat/9604124), which we take at the phonons' root mean square energy", "program": "dft", "known_error": "In our tests on 39 superconductors it gave 0.3 to 5.5 times the measured transition temperature, and typically 1.3 times, on 20 its λ was typically 1.5 times the value inferred from experiment, and a few metals that hardly superconduct, or don't, got transitions of up to 12 K."}, "notes": ["The mesh of phonons stands for a supercell 15 Å wide. The electrons' smearing of 0.4 eV, with which the phonons were calculated, can hide a weak charge-density wave. For the sums over the Fermi surface, the phonons and their coupling were interpolated onto a much denser mesh.", "With an eighth of the points on the mesh for the Fermi surface, λ comes out within 1%. The full mesh's density of states is within 3% of the converged one. The phonons' own mesh wasn't refined. At q = (0.5, 0, 0) and q = (0.5, 0.5, 0) in the reciprocal axes of the cell that is given, where a distortion would double the primitive cell, the phonons are merely interpolated, so an instability there could be missed.", "A transition temperature of zero means that none was found down to 0.1 K."], "caution": "The crystal's structure or ground state is in some doubt; see the notes after the results.", "structure": {"cell": {"a": 3.625}, "sites": [["Y", "1a", 0, 0, 0], ["Ag", "1b", 0.5, 0.5, 0.5]], "relaxed_in": "r²SCAN", "starting_structure": "a measured one from the Crystallography Open Database"}, "values": {"electron_phonon_coupling_lambda": 0.35, "lambda_by_the_element_that_moves": {"Y": 0.15, "Ag": 0.2}, "three_lowest_branches_share_of_lambda_percent": 61, "most_strongly_coupled_share_of_the_zone_that_gives_half_of_lambda_percent": 36, "superconducting_temperature_K": 0.0, "superconducting_temperature_at_other_mu_star_K": {"0.10": 0.16, "0.16": 0}, "superconducting_temperature_anisotropic_K": 0.0, "sommerfeld_coefficient_with_phonon_enhancement_mJ_per_K2_per_mol_of_formula_units": 3.5, "states_of_both_spins_at_fermi_level_per_eV_per_atom": 0.56, "plasma_energy_eV": 5.1, "root_mean_square_fermi_speed_1e6_m_per_s": 0.65, "coupling_weighted_logarithmic_mean_phonon_energy_meV": 9.2, "coupling_weighted_root_mean_square_phonon_energy_meV": 12, "lambda_times_mean_square_phonon_energy_meV2": 46, "phonon_energy_below_which_half_of_lambda_lies_meV": 8.5, "highest_phonon_energy_meV": 19}, "measured": ["Measured: superconducting temperature 0.33 K (B2 (CsCl type))."], "ground_state": {"method": "r²SCAN", "program": "dft", "energy_above_hull_meV_per_atom": 0, "magnetic_order": "none"}, "notes_on_the_results": {"notes": ["The remaining notes are on the crystal's structure and ground state.", "Learned potentials relaxed some other structures of this formula and put them higher, and DFT didn't calculate them, so one may still be lower."]}, "run_times": {"this_property": ["r²SCAN single point (2 atoms, 256 k-points): 4 s on 4 vCPUs (AMD EPYC).", "r²SCAN relaxation, 2 runs (2 atoms): 9 s (2,048 k-points, 3 steps) and 9 s (4,394 k-points, 2 steps) on 4 vCPUs (AMD EPYC).", "r²SCAN DFPT electron–phonon coupling with its ground state, Boltzmann resistivity and Eliashberg equations (2 atoms, 1,458 k-points, 54-point q-mesh, 27,648-point fine k- and q-mesh): 2.9 min on 16 vCPUs (AMD EPYC).", "Together these used 48 vCPU-minutes."]}}